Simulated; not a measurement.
{"formula": "Ba2CuAgP2", "space_group": "P-6m2", "property": "orbital make-up of the electronic states", "method": {"name": "r²SCAN+rVV10, with Löwdin's projections of the states", "program": "our DFT code", "known_error": "In our tests on 61 crystals, our DFT code and VASP agreed within 0.05 eV on a centre and 1 point on a share nine times in ten, but another choice of orbitals often changes a share by 10 to 60% of itself, and typically moves a centre by 0.1 eV, or by 0.3 for an early metal's d and 0.7 for a metal's p."}, "notes": ["Our DFT code projects the states on free atoms' orbitals, made orthogonal by Löwdin's method, and our own script averages over energy, so counts and shares are approximate.", "A shell's centre is the mean energy of the middle 80% of its filled states, over all its element's atoms, and its marks are the means around their 10% and 90% points. Its count includes its share of the bonds, so a formally empty shell has one too.", "Energies are from the Fermi level, and states are counted down to −12 eV, or −17 for Ba 5p and P 3p. A shell may have gaps between its marks, so its centre is a mean and needn't be a level. Weight in a distant band can pull a mark far out, and the centre too.", "Densities of states are of both spins, and are converged to about 5%, except beside narrow peaks and in dips. Those at the Fermi level are averaged over about 0.1 eV, so beside a steep edge they take in its tail.", "The rest of the states lies in shells that aren't named, such as most elements' outer s, or in no orbital, as between the atoms. Most metals' empty p shells aren't projected on, so their neighbours' counts and shares take in part of that weight.", "The empty d shell of Ba is projected on for the shares, and not for the counts.", "The d shell of Ba is wide enough to take in part of the neighbours' states, so its weight at the Fermi level can be too high.", "These states are calculated without spin–orbit coupling, which would split Ba 5p."], "caution": "The crystal's structure or ground state is in some doubt; see the notes after the results.", "structure": {"cell": {"a": 4.349, "c": 8.975}, "sites": [["Ba", "2g", 0, 0, 0.2471], ["Cu", "1c", "1/3", "2/3", 0], ["Ag", "1f", "2/3", "1/3", 0.5], ["P", "1d", "1/3", "2/3", 0.5], ["P", "1e", "2/3", "1/3", 0]], "relaxed_in": "r²SCAN+rVV10", "starting_structure": "a calculated one from the Open Quantum Materials Database"}, "values": {"filled_shells": {"Ba 5p": {"electrons_per_atom": 6.0, "centre_eV": -13.85, "lower_mark_eV": -14.2, "upper_mark_eV": -13.0}, "Cu 3d": {"electrons_per_atom": 9.8, "centre_eV": -3.17, "lower_mark_eV": -3.8, "upper_mark_eV": -2.2}, "Ag 4d": {"electrons_per_atom": 9.8, "centre_eV": -5.49, "lower_mark_eV": -6.1, "upper_mark_eV": -4.2}, "P 3p": {"electrons_per_atom": 4.7, "centre_eV": -2.72, "lower_mark_eV": -5.4, "upper_mark_eV": -1.3}}, "states_at_the_fermi_level_per_eV_per_atom": 0.032, "mean_states_per_eV_per_atom_in_ranges_from_the_fermi_level": {"−1.5 to 0 eV": 0.24, "−0.3 to 0 eV": 0.032, "0 to 0.3 eV": 0.082, "0 to 1.5 eV": 0.42}, "shares_at_the_fermi_level_percent": {"Ba 5d": 67, "P 3p": 17, "Ag 4d": 3, "Cu 3d": 1, "the rest": 12}, "states_at_the_fermi_level_per_eV_per_atom_of_its_element": {"Ba 5d": 0.065, "Cu 3d": 0.002, "Ag 4d": 0.006, "P 3p": 0.016}}, "ground_state": {"method": "r²SCAN+rVV10", "program": "our DFT code", "energy_above_hull_meV_per_atom": 26, "magnetic_order": "none"}, "notes_on_the_results": {"notes": ["Within 1.5 eV of the Fermi level the density of states, per eV and atom and averaged over about 0.1 eV, is highest (1.19) at the lower end of that range. Within 1.5 eV of the Fermi level it is lowest (0.020) at −0.05 eV.", "The remaining notes are on the crystal's structure and ground state.", "The ground state's bands, in r²SCAN+rVV10, touch or overlap only slightly, and that functional can close a real gap."]}, "run_times": {"this_property": ["Our DFT code, r²SCAN+rVV10 single point with density of states, 2 runs (6 atoms, 400 k-points, 2,312-point k-mesh for the density of states): 17 to 19 s each on 16 vCPUs (AMD EPYC).", "Of these, the runs added for the analysis of the shells (methods run: r²SCAN+rVV10) used 5.1 vCPU-minutes.", "Of these, the runs added for the analysis of the Fermi level (methods run: r²SCAN+rVV10) used 4.5 vCPU-minutes.", "A calculation may also rest on runs that weren't added for it."]}}